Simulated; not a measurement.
{"material": "Cu(111) on Zr-ended Zr₂SnC(0001) (211 MAX structure)", "family": "metal films on conducting carbides and nitrides", "design": {"metal": "Cu(111)", "substrate": "Zr2SnC(0001):Zr"}, "interface": "Cu(111) on Zr-ended Zr₂SnC(0001) (211 MAX structure)", "metal_structure": "fcc", "model": "A clean film on a clean face, at 0 K. It is strained to a common cell with at least six of its atoms to a layer, and never to a smaller one or a multiple of that, even where the two lattices match, so it usually meets the face at many different sites. The work of adhesion is the work to part them, or twice the metal's surface energy if that is less. The contact angle follows from it by the Young–Dupré equation.", "method": "r²SCAN+rVV10 with PAW at 450 eV, in the DFT code. The learned potential PET-MAD searched for the face's reconstruction and the film's placing, and DFT relaxed the lowest that it found, with the ceramic's lower half held and the film's outer layers rigid. There is no dipole correction. Each material's crystal and surface energy, and an insulator's band edges, were calculated once beforehand, and aren't among this design's timed runs.", "check_against_measurements": {"summary": "The work of adhesion was compared with published wetting, mostly read at second hand (Samsonov 1980, Xiao 1996, Nicholas 1998, Frage 2002, and others). Nearly all is of liquid drops, whose works were divided by 0.78, the median ratio of the liquids' measured tensions to the calculated surface energies. Only six pairs on these crystals were scored, too few for a verdict. Changes between Ag, Cu, Co and Ni on TiN were 0.89 J/m² off, against 1.68 for predicting none. The one change of substrate was 2.7 J/m² off, against a single doubtful angle for Co on ZrN, so the least change is supported only for a change of metal. On TiN and TiC, Ag, Cu, Co and Sn came out 0.5 to 1.2 J/m² too high. Pairs that reacted in the laboratory or were disputed were left out, though some are allowed here, such as Co on TiC. The angle was not scored, and the height is unchecked. Those six are all on the rock salt structure. Two that were found later, Cu on Mo₂C and Ag on Ti₂SnC, were missed by 0.1 and 0.2 J/m². The second was calculated to wet fully, so its value is just twice silver's surface energy. The other structures are unchecked, as are films of Sb, Bi and compounds.", "properties": {"work of adhesion": {"bar": "missed, with an error in a change of 1.30 J/m² where at most 0.45 was allowed, on 4 independent changes where 8 were needed", "least_change_taken_as_resolved": "1.5 J/m²"}}}, "warnings": ["This face's ending names its highest atoms, or an ionic crystal's highest cation, which needn't make up its whole outer plane."], "work_of_adhesion_J_per_m2": 3.71, "work_to_part_J_per_m2": 3.89, "work_to_part_before_sides_relax_J_per_m2": 4.04, "work_to_part_by_PET_MAD_J_per_m2": 3.35, "given_back_as_sides_relax_J_per_m2": {"film": 0.14, "ceramic": 0.01}, "contact_angle_degrees": 0, "metal_surface_energy_J_per_m2": 1.85, "ceramic_surface_energy_mean_of_both_faces_J_per_m2": 2.14, "first_layer_above_highest_ceramic_atom_angstrom": 2.38, "first_layer_to_nearest_ceramic_atom": {"Cu–Sn": {"least_angstrom": 7.4, "mean_angstrom": 7.43, "film_atoms": 7, "film_atoms_near_the_least": 7, "near_means_within_angstrom": 0.35}, "Cu–Zr": {"least_angstrom": 2.59, "mean_angstrom": 2.74, "film_atoms": 7, "film_atoms_near_the_least": 7, "near_means_within_angstrom": 0.35}, "Cu–C": {"least_angstrom": 3.61, "mean_angstrom": 3.84, "film_atoms": 7, "film_atoms_near_the_least": 4, "near_means_within_angstrom": 0.35}}, "in_the_top_angstrom_of_a_cell_of_the_bare_face": "1 Zr", "area_angstrom2": 39.2, "film_principal_strains": [0.0104, 0.0104], "angle_as_laid_between_film_shortest_in_plane_bond_and_face_shortest_repeat_degrees": 19.1, "k_mesh": [4, 4, 1], "crystals": ["Zr₂SnC is indexed in P63/mmc, with a = 3.366 Å, c = 14.620 Å, as DFT relaxed it. It started from the Materials Project's entry mp-4613, which PET-MAD relaxed first."], "structure_relaxed_by_PET_MAD": {"cell_angstrom": [[-3.366, 5.829, 0.0], [-6.731, 0.0, 0.0], [0.0, 0.0, 32.025]], "elements": ["Sn", "Sn", "Sn", "Sn", "Zr", "Zr", "Zr", "Zr", "C", "C", "C", "C", "Zr", "Zr", "Zr", "Zr", "Sn", "Sn", "Sn", "Sn", "Zr", "Zr", "Zr", "Zr", "C", "C", "C", "C", "Zr", "Zr", "Zr", "Zr", "Cu", "Cu", "Cu", "Cu", "Cu", "Cu", "Cu", "Cu", "Cu", "Cu", "Cu", "Cu", "Cu", "Cu", "Cu", "Cu", "Cu", "Cu", "Cu", "Cu", "Cu", "Cu", "Cu", "Cu", "Cu", "Cu", "Cu", "Cu"], "positions_angstrom": [[-3.366, 1.944, 5.5], [-6.731, 1.944, 5.5], [-5.049, 4.859, 5.5], [-8.414, 4.859, 5.5], [-1.683, 0.971, 8.073], [-5.048, 0.971, 8.073], [-3.365, 3.886, 8.073], [-6.731, 3.886, 8.073], [-0.0, 0.0, 9.316], [-3.366, 0.0, 9.316], [-1.683, 2.915, 9.316], [-5.048, 2.915, 9.316], [-3.366, 1.943, 10.563], [-6.731, 1.943, 10.563], [-5.048, 4.858, 10.563], [-8.414, 4.858, 10.563], [-1.676, 0.965, 12.987], [-5.039, 0.963, 12.987], [-3.356, 3.879, 12.988], [-6.722, 3.882, 12.986], [-3.364, 1.948, 15.428], [-6.728, 1.951, 15.423], [-5.046, 4.863, 15.428], [-8.411, 4.865, 15.431], [-3.361, 5.835, 16.652], [-6.728, 5.831, 16.668], [-1.679, 2.919, 16.655], [-5.05, 2.92, 16.656], [-1.667, 0.978, 17.918], [-5.052, 0.99, 17.927], [-3.372, 3.887, 17.922], [-6.732, 3.88, 17.914], [-8.03, 8.45, 20.264], [-9.924, 10.101, 20.5], [-8.585, 5.726, 20.363], [-5.535, 9.121, 20.315], [-10.344, 7.573, 20.243], [-4.26, 5.138, 20.261], [-6.267, 6.728, 20.316], [-7.077, 9.5, 22.365], [-5.622, 5.363, 22.457], [-7.595, 6.995, 22.406], [-11.417, 10.301, 22.462], [-9.476, 8.647, 22.425], [-9.976, 6.165, 22.398], [-5.155, 7.806, 22.395], [-2.758, 4.775, 24.47], [-4.681, 6.44, 24.47], [-6.604, 8.106, 24.47], [-7.085, 5.608, 24.47], [-8.528, 9.772, 24.47], [-9.008, 7.273, 24.47], [-10.932, 8.939, 24.47], [-8.047, 8.384, 26.525], [-9.97, 10.049, 26.525], [-8.528, 5.885, 26.525], [-5.643, 9.216, 26.525], [-10.451, 7.551, 26.525], [-4.2, 5.053, 26.525], [-6.124, 6.718, 26.525]]}, "structure_relaxed_by_DFT": {"cell_angstrom": [[-3.366, 5.829, 0.0], [-6.731, 0.0, 0.0], [0.0, 0.0, 32.025]], "elements": ["Sn", "Sn", "Sn", "Sn", "Zr", "Zr", "Zr", "Zr", "C", "C", "C", "C", "Zr", "Zr", "Zr", "Zr", "Sn", "Sn", "Sn", "Sn", "Zr", "Zr", "Zr", "Zr", "C", "C", "C", "C", "Zr", "Zr", "Zr", "Zr", "Cu", "Cu", "Cu", "Cu", "Cu", "Cu", "Cu", "Cu", "Cu", "Cu", "Cu", "Cu", "Cu", "Cu", "Cu", "Cu", "Cu", "Cu", "Cu", "Cu", "Cu", "Cu", "Cu", "Cu", "Cu", "Cu", "Cu", "Cu"], "positions_angstrom": [[-3.366, 1.944, 5.5], [-6.731, 1.944, 5.5], [-5.049, 4.859, 5.5], [-8.414, 4.859, 5.5], [-1.683, 0.971, 8.073], [-5.048, 0.971, 8.073], [-3.365, 3.886, 8.073], [-6.731, 3.886, 8.073], [-0.0, 0.0, 9.316], [-3.366, 0.0, 9.316], [-1.683, 2.915, 9.316], [-5.048, 2.915, 9.316], [-3.366, 1.943, 10.563], [-6.731, 1.943, 10.563], [-5.048, 4.858, 10.563], [-8.414, 4.858, 10.563], [-1.68, 0.98, 12.976], [-5.049, 0.986, 12.977], [-3.368, 3.903, 12.978], [-6.736, 3.903, 12.977], [-3.361, 1.96, 15.406], [-6.726, 1.964, 15.4], [-5.046, 4.876, 15.407], [-8.406, 4.877, 15.409], [-3.357, 5.849, 16.636], [-6.722, 5.847, 16.661], [-1.681, 2.934, 16.644], [-5.04, 2.932, 16.644], [-1.659, 0.995, 17.898], [-5.048, 1.005, 17.901], [-3.364, 3.912, 17.892], [-6.729, 3.882, 17.906], [-8.018, 8.453, 20.216], [-9.934, 10.084, 20.467], [-8.587, 5.698, 20.31], [-5.532, 9.096, 20.252], [-10.323, 7.554, 20.204], [-4.274, 5.131, 20.235], [-6.268, 6.712, 20.293], [-7.072, 9.499, 22.32], [-5.63, 5.361, 22.396], [-7.6, 6.992, 22.35], [-11.424, 10.298, 22.402], [-9.47, 8.644, 22.373], [-9.976, 6.163, 22.336], [-5.15, 7.805, 22.336], [-2.763, 4.767, 24.392], [-4.686, 6.432, 24.392], [-6.61, 8.098, 24.392], [-7.09, 5.6, 24.392], [-8.533, 9.764, 24.392], [-9.014, 7.265, 24.392], [-10.937, 8.931, 24.392], [-8.052, 8.376, 26.448], [-9.975, 10.041, 26.448], [-8.533, 5.877, 26.448], [-5.648, 9.208, 26.448], [-10.456, 7.543, 26.448], [-4.206, 5.045, 26.448], [-6.129, 6.71, 26.448]]}, "work_of_adhesion_is_capped": "The calculated work to part is larger than the metal's own work of cohesion, so the work of adhesion is the latter. The work to part is the interface's, and a margin of under about 0.1 J/m² doesn't settle which would break first.", "run_times": ["search of a film's placings with PET-MAD (60 atoms): 28 s on 16 vCPUs (Intel Xeon).", "r²SCAN+rVV10 relaxation of a slab, 5 runs (28 to 60 atoms): 42 to 316 s each on 16 vCPUs (AMD EPYC, Intel Xeon)."]}